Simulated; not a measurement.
{"formula": "WSeS", "space_group": "P-6m2", "property": "Seebeck coefficient against doping and temperature", "of": {"carriers": "holes"}, "method": {"name": "Boltzmann equation at a constant relaxation time, on r²SCAN's bands with spin–orbit coupling and without rVV10", "program": "The DFT code and BoltzTraP2 26.3.1", "known_error": "In our tests on 18 doped crystals with gaps under 1 eV in r²SCAN, it missed 76 measured coefficients by 24 μV/K in the median, and nine in ten by under 100. Our checks add no k-points between the lines that a note describes, so a value can occasionally be off by several times what they show, above all where many bands cross near an edge, as in a supercell."}, "notes": ["Each mass is that of one parabolic band with as many holes and the same conductivity or Seebeck coefficient. Those are of the holes alone, and count the undoped crystal's own among them.", "While one sign of carrier conducts, the coefficient depends on how the relaxation time changes with energy, and not on its length. The second set of values has scattering in proportion to the density of states, which in doped crystals missed measurements by more, nearly always falling short, and sometimes had the wrong sign.", "The highest power factor is sought among the dopings of 10¹⁷ to 10²¹ per cm³ that give the coefficient the carriers' own sign, and leave the Fermi level within 0.5 eV of the gap.", "Doping only moves the Fermi level in the static crystal's bands, which is crude at 10²¹ per cm³. Phonon drag and polarons are left out, and whether the crystal can be so doped or so heated isn't calculated.", "The remaining notes are on the crystal's structure and ground state.", "With spin–orbit coupling a gap in r²SCAN+rVV10 is usually too narrow, so it needn't be nearer the real one than the gap without."], "caution": "Some of these results are doubtful; see the notes after them.", "values": {"net_doping_per_cm3": [1e+18, 1e+19, 1e+20, 1e+21], "seebeck_coefficient_microvolt_per_K": {"300 K": [484, 288, 117, 23], "600 K": [560, 378, 190, 55], "900 K": [45, 394, 239, 88]}, "seebeck_coefficient_with_scattering_by_density_of_states_microvolt_per_K": {"300 K": [439, 245, 76, 1], "600 K": [509, 326, 142, 11], "900 K": [4, 338, 185, 29]}, "seebeck_coefficient_by_axis_microvolt_per_K": {"a": {"300 K": [482, 286, 112, 26], "600 K": [554, 372, 185, 55], "900 K": [24, 387, 234, 87]}, "c": {"300 K": [573, 386, 211, 8], "600 K": [663, 465, 260, 51], "900 K": [446, 480, 287, 93]}}, "conductivity_over_relaxation_time_1e18_per_ohm_m_s": {"300 K": [0.043, 0.43, 3.9, 27], "600 K": [0.039, 0.38, 3.6, 26], "900 K": [0.12, 0.35, 3.3, 25]}, "conductivity_over_relaxation_time_by_axis_1e18_per_ohm_m_s": {"a": {"300 K": [0.063, 0.63, 5.6, 35], "600 K": [0.055, 0.53, 5.0, 34], "900 K": [0.18, 0.49, 4.4, 33]}, "c": {"300 K": [0.0032, 0.032, 0.52, 11], "600 K": [0.0063, 0.064, 0.77, 9.5], "900 K": [0.018, 0.082, 0.86, 8.8]}}, "undoped_seebeck_coefficient_microvolt_per_K": {"600 K": -153, "900 K": -123}, "undoped_seebeck_coefficient_with_scattering_by_density_of_states_microvolt_per_K": {"600 K": -166, "900 K": -146}, "undoped_seebeck_coefficient_by_axis_microvolt_per_K": {"a": {"600 K": -174, "900 K": -142}, "c": {"600 K": 748, "900 K": 336}}, "undoped_conductivity_over_relaxation_time_1e18_per_ohm_m_s": {"600 K": 0.0075, "900 K": 0.13}, "undoped_conductivity_over_relaxation_time_by_axis_1e18_per_ohm_m_s": {"a": {"600 K": 0.011, "900 K": 0.18}, "c": {"600 K": 0.00053, "900 K": 0.015}}, "undoped_carriers_of_each_sign_per_cm3": {"600 K": 7.9e+16, "900 K": 1.5e+18}, "fermi_level_below_the_valence_band_top_eV": {"300 K": [-0.08, -0.02, 0.07, 0.32], "600 K": [-0.22, -0.1, 0.04, 0.31], "900 K": [-0.33, -0.2, -0.01, 0.29]}, "conductivity_mass_in_electron_masses": {"300 K": [0.65, 0.66, 0.72, 1.0], "600 K": [0.74, 0.75, 0.79, 1.1], "900 K": [0.83, 0.84, 0.87, 1.1]}, "seebeck_mass_in_electron_masses": {"300 K": [0.93, 0.93, 0.94, 0.77], "600 K": [0.94, 0.94, 0.95, 0.93], "900 K": [0.96, 0.96, 0.96, 1.0]}, "highest_power_factor_over_relaxation_time_1e10_W_per_m_K2_s": {"300 K": 5.4, "600 K": 14, "900 K": 22}, "doping_at_that_power_factor_per_cm3": {"300 K": 7e+19, "600 K": 2e+20, "900 K": 3e+20}, "seebeck_coefficient_at_that_power_factor_microvolt_per_K": {"300 K": 143, "600 K": 149, "900 K": 153}, "gap_of_these_bands_eV": 0.71}, "structure": {"cell": {"a": 3.232, "c": 12.826}, "sites": [["W", "1a", 0, 0, 0], ["W", "1d", "1/3", "2/3", 0.5], ["Se", "2g", 0, 0, 0.3682], ["S", "2h", "1/3", "2/3", 0.1203]], "relaxed_in": "r²SCAN+rVV10", "starting_structure": "a calculated one from the Alexandria database"}, "ground_state": {"method": "r²SCAN+rVV10", "program": "dft", "energy_above_hull_meV_per_atom": 13, "magnetic_order": "none"}, "notes_on_the_results": {"notes": ["The undoped crystal's own electrons and holes change the coefficient by 10 μV/K or more up to 10¹⁸ per cm³ at 600 K and up to 10¹⁹ at 900 K, and the second set's often at heavier doping and lower temperature too. Those values hang on the gap, and on giving electrons and holes the same relaxation time. r²SCAN usually makes a gap too narrow. HSE06 gives these bands a gap of 0.98 eV.", "The bands have a gap of 0.71 eV, against a gap of 0.85 eV without spin–orbit coupling.", "The sums count the calculated bands' states within 1.2 eV of the band edges, with BoltzTraP2's limit on the Fermi function's argument (fd._FD_XMAX) set to 60. For the second set, our script finds the mean squared velocity at each energy in bins of 0.005 meV, on up to eight randomly shifted k-meshes.", "BoltzTraP2 interpolated the bands from 193 k-points that symmetry leaves distinct, and misses further points near the edges by about 2 meV. The crystal's lattice planes lie up to 12.8 Å apart, so each k-point near a band edge was put on a line of 12 across the zone, at right angles to those planes. As a check, the sums were repeated with lines of half as many, and with a Fourier series that is smoother from one line to the next, each time with other random shifts. That changes the given tables of Seebeck coefficients and conductivities by 4% or less, with a coefficient's size taken as at least 86 μV/K and at most 500.", "The undoped values hang on the gap, and the coefficient above all on the assumption that electrons and holes have the same relaxation time. At 600 K they hold only for a perfect crystal, since a real one's defects can outnumber so few carriers. At 300 K so few carriers cross the gap that they aren't given.", "The values without an axis are for grains of all orientations side by side. It can conduct under 5% as well along c as it does at best, so the coefficient there is of little use, and a few carriers of the other sign can set it.", "The remaining notes are on the crystal's structure and ground state.", "The crystal's relaxation began in space group P3m1 with 6 atoms in the primitive cell, and ended within 0.03 Å of the higher symmetry of space group P-6m2.", "At its size, the gap in r²SCAN+rVV10 is typically 20 to 40% too narrow, by our tests, and can be under half the real one."]}, "run_times": {"this_property": ["r²SCAN single point, 2 runs (6 atoms): 5 s (98 k-points) and 6 s (432 k-points) on 4 vCPUs (AMD EPYC).", "r²SCAN single point with band energies, 2 runs (6 atoms, 300 k-points): 8 s (bands at 12 k-points) and 14 s (bands at 124 k-points) on 4 vCPUs (AMD EPYC).", "r²SCAN+SOC single point with band energies, 2 runs (6 atoms, 243 k-points): 11 s (bands at 38 k-points) and 13 s (bands at 54 k-points) on 16 vCPUs (AMD EPYC).", "r²SCAN+SOC single point with band energies, 2 runs (6 atoms, 243 k-points): 28 s (bands at 13 k-points) and 2.6 min (bands at 122 k-points) on 4 vCPUs.", "BoltzTraP2, band interpolation and Boltzmann transport, 3 runs (6 atoms, 12 bands): from 22 s (124 irreducible k-points) to 37 s (193 irreducible k-points) on 4 vCPUs (AMD EPYC), summing to 83 s.", "Together these used 27 vCPU-minutes."]}}